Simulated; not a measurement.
{"formula": "Tl3YU2Te6", "space_group": "C2/m", "property": "effective masses", "method": {"name": "r²SCAN+rVV10 without spin–orbit coupling or phonons, as the bare bands' conductivity masses, averaged over each edge's carriers at 300 K", "program": "The DFT code and BoltzTraP2 26.3.1", "known_error": "We have no test on magnets or on bands as narrow as its holes', whose masses depend strongly on the functional, and whose real carriers often hop as small polarons."}, "notes": ["A carrier's mass is the harmonic mean over directions.", "The distance to the next band is the least at one k-point, among the states within 0.1 eV of the edge.", "The masses are averaged over magnetic domains.", "The moments are held in their order, which a real crystal may have lost at 300 K. Another order, even of nearly the same energy, can halve or double a heavy mass.", "In reality an actinide's 5f bands are much changed by spin–orbit coupling and by correlation, which are left out, so the figures for any edge that is made of them are only a rough guide.", "The remaining notes are on the crystal's structure and ground state.", "A partly filled 5f shell has several states in r²SCAN, and a calculation can end in one that is up to 0.1 eV per atom above the lowest, with another gap and another ranking of the magnetic orders.", "The ground state's moments on uranium are the spins alone, without the orbital moments that spin–orbit coupling brings. The real moments on uranium, and their order, may be quite different, or they may vanish.", "With moments on an open 5f shell, the gap in r²SCAN+rVV10 was typically one to two thirds of HSE06's in our tests, both without spin–orbit coupling, which may narrow them.", "With spin–orbit coupling a gap in r²SCAN+rVV10 is usually too narrow, so it needn't be nearer the real one than the gap without.", "r²SCAN+rVV10 can choose the wrong magnetic order, or give one to a crystal that really has none."], "caution": "Some of these results are doubtful; see the notes after them.", "structure": {"cell": {"a": 7.766, "b": 13.433, "c": 8.509, "beta": 107.69}, "sites": [["Tl", "2a", 0, 0, 0], ["Tl", "4g", 0, 0.3308, 0], ["Y", "2d", 0, 0.5, 0.5], ["U", "4h", 0, 0.166, 0.5], ["Te", "4i", 0.2472, 0, 0.7215], ["Te", "8j", 0.2363, 0.3364, 0.7191]], "relaxed_in": "r²SCAN+rVV10", "starting_structure": "a calculated one from the Alexandria database"}, "values": {"electron_mass_mₑ": 0.64, "electron_masses_by_direction_mₑ": {"along b": 0.45, "along a": 0.46, "normal to the ab plane": 3.2}, "electron_density_of_states_mass_mₑ": 2.1, "effective_density_of_conduction_states_at_300_K_per_cm3": 7.4e+19, "distance_to_the_next_conduction_band_of_its_spin_eV": 0.0, "hole_mass_mₑ": 17, "hole_masses_by_direction_mₑ": {"at 5° from the normal to the bc plane": 12, "along b": 16, "at 5° from c": 32}, "hole_density_of_states_mass_mₑ": 9.0, "effective_density_of_valence_states_at_300_K_per_cm3": 6.8e+20, "distance_to_the_next_valence_band_of_its_spin_eV": 0.0}, "ground_state": {"method": "r²SCAN+rVV10", "program": "dft", "energy_above_hull_meV_per_atom": 3, "magnetic_order": "antiferromagnetic"}, "notes_on_the_results": {"notes": ["The gap of these bands, 0.69 eV, is well under HSE06's, 1.27, so their edges may be other states than the real ones, or have other shapes.", "The magnetic cell is twice as large as the crystal's primitive cell. That folds the bands, so the next band can be the same one, brought from another wavevector.", "The remaining notes are on the crystal's structure and ground state.", "The ground state's band edges weren't searched for again with spin–orbit coupling, so its gap with that may be too wide."]}, "run_times": {"this_property": ["r²SCAN+rVV10 single point with band energies, 6 runs (24 atoms, 64 k-points, spin-polarised): from 4.0 min (bands at 38 k-points) to 19 min (bands at 320 k-points) on 16 vCPUs (Intel Xeon), summing to 61 min.", "BoltzTraP2, band interpolation and Boltzmann transport (24 atoms, 24 bands, 811 irreducible k-points): 33 s on 4 vCPUs (Intel Xeon).", "Together these used 16 vCPU-hours."]}}